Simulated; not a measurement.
{"formula": "LaCo2SiP", "space_group": "I4mm", "property": "plasma frequency and Fermi velocity", "method": {"name": "r²SCAN", "program": "The DFT code and BoltzTraP2 26.3.1", "known_error": "In our tests on 28 metals, its plasma frequencies missed the measured ones by 13% in the median and were mostly too high, most of all in the magnets Fe and FeSn, at 1.7 and 2.6 times the measured."}, "notes": ["BoltzTraP2 interpolated the bands from 264 irreducible k-points. The sums over the Fermi surface are at 300 K, without spin–orbit coupling. The plasma frequency is Drude's, unscreened. All electrons are taken to have one mean free path λ, which isn't calculated. Correlations that make electrons heavier are left out.", "These are the figures of the magnetic order that is given, and can change much with that order.", "The remaining notes are on the crystal's structure and ground state.", "r²SCAN puts the magnetic metals Cr, Fe and Co too low in energy beside many of their compounds, so one that has been made can seem unstable, most of all where that element is among its competing phases.", "r²SCAN can give a metal moments that are too large, or that the real one lacks, and can choose the wrong order."], "structure": {"cell": {"a": 3.996, "c": 9.885}, "sites": [["La", "2a", 0, 0, 0], ["Co", "4b", 0, 0.5, 0.2448], ["Si", "2a", 0, 0, 0.3555], ["P", "2a", 0, 0, 0.6404]], "relaxed_in": "r²SCAN", "starting_structure": "a calculated one from the Open Quantum Materials Database"}, "values": {"plasma_frequency_eV": 4.05, "rms_fermi_velocity_1e5_m_per_s": 4.5, "resistivity_times_mean_free_path_1e-16_ohm_m2": 14.4, "lowest_plasma_frequency_eV": 3.58, "highest_plasma_frequency_eV": 4.85, "resistivity_times_mean_free_path_along_best_axis_1e-16_ohm_m2": 10.6, "resistivity_times_mean_free_path_along_worst_axis_1e-16_ohm_m2": 17.5, "spin_polarisation_of_current_percent": 26}, "ground_state": {"method": "r²SCAN", "program": "dft", "energy_above_hull_meV_per_atom": 83, "magnetic_order": "ferromagnetic"}, "notes_on_the_results": {"notes": ["The plasma frequency is 3.58 eV in the ab plane and 4.85 along c, with a root mean square of 4.05.", "The resistivity times λ is 17.5 × 10⁻¹⁶ Ω m² in the ab plane and 10.6 along c, with a harmonic mean of 14.4.", "The mean plasma frequency is 3.22 eV for the majority spin and 2.46 eV for the minority spin, which add in squares. In these sums the two spins have 0.23 and 0.26 states per eV and atom, with root-mean-square velocities of 5.20 and 3.76 × 10⁵ m/s. With one relaxation time, the current's spin polarisation is 26%, in favour of the majority spin."]}, "run_times": {"this_property": ["r²SCAN single point with band energies (5 atoms, 1,200 k-points, bands at 89 k-points, spin-polarised): 25 s on 4 vCPUs (AMD EPYC).", "r²SCAN single point with band energies, 2 runs (5 atoms, 1,200 k-points, spin-polarised): 13 s (bands at 320 k-points) and 14 s (bands at 264 k-points) on 16 vCPUs (AMD EPYC).", "BoltzTraP2, band interpolation and Boltzmann transport, 2 runs (5 atoms, 8 bands): 7 s (89 irreducible k-points) and 7 s (264 irreducible k-points) on 4 vCPUs (AMD EPYC).", "Together these used 9.8 vCPU-minutes."]}}